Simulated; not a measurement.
{"formula": "CuAuAl2Te4", "space_group": "Pmn2_1", "property": "effective masses", "method": {"name": "r²SCAN+rVV10 without spin–orbit coupling or phonons, as the bare bands' conductivity masses, averaged over each edge's carriers at 300 K", "program": "The DFT code and BoltzTraP2 26.3.1", "known_error": "In our tests against HSE06 with spin–orbit coupling, r²SCAN's mean masses were 8% off for the electrons of 12 semiconductors and 13% off for the holes of nine, which were mostly too light."}, "notes": ["A carrier's mass is the harmonic mean over directions.", "The distance to the next band is the least at one k-point, among the states within 0.1 eV of the edge.", "Spin–orbit coupling on its heavy atoms can change the masses markedly.", "The remaining notes are on the crystal's structure and ground state.", "r²SCAN+rVV10 puts Cu's and Ag's filled d levels too high, so such a compound's gap is typically 0.6 to 1.1 eV too narrow, and can close.", "With spin–orbit coupling a gap in r²SCAN+rVV10 is usually too narrow, so it needn't be nearer the real one than the gap without."], "values": {"electron_mass_mₑ": 0.16, "electron_masses_by_direction_mₑ": {"along a": 0.13, "along c": 0.17, "along b": 0.2}, "electron_density_of_states_mass_mₑ": 0.15, "effective_density_of_conduction_states_at_300_K_per_cm3": 1.4e+18, "conduction_bottom_at": "Γ", "distance_to_the_next_conduction_band_eV": 0.12, "hole_mass_mₑ": 0.46, "hole_masses_by_direction_mₑ": {"along a": 0.2, "along c": 1.1, "along b": 1.8}, "hole_density_of_states_mass_mₑ": 0.71, "effective_density_of_valence_states_at_300_K_per_cm3": 1.5e+19, "valence_top_at": "Γ", "distance_to_the_next_valence_band_eV": 0.25}, "structure": {"cell": {"a": 8.511, "b": 7.453, "c": 7.118}, "sites": [["Cu", "2a", 0, 0.1782, 0], ["Au", "2a", 0, 0.8231, 0.4884], ["Al", "4b", 0.2493, 0.3393, 0.5106], ["Te", "2a", 0, 0.1682, 0.6412], ["Te", "2a", 0, 0.8488, 0.1133], ["Te", "4b", 0.24, 0.3331, 0.14]], "relaxed_in": "r²SCAN+rVV10", "starting_structure": "a calculated one from the Alexandria database"}, "ground_state": {"method": "r²SCAN+rVV10", "program": "dft", "energy_above_hull_meV_per_atom": 35, "magnetic_order": "none"}, "run_times": {"this_property": ["r²SCAN+rVV10 single point with band energies, 6 runs (16 atoms, 24 k-points): from 9 s (bands at 30 k-points) to 64 s (bands at 320 k-points) on 16 vCPUs (AMD EPYC), summing to 3.8 min.", "BoltzTraP2, band interpolation and Boltzmann transport (16 atoms, 6 bands, 635 irreducible k-points): 10 s on 4 vCPUs (AMD EPYC).", "Together these used 61 vCPU-minutes."]}}